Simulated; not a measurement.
{"formula": "MgCd3Se4", "space_group": "P-43m", "property": "point defect", "of": {"defect": "interstitial Se"}, "method": {"name": "r²SCAN+rVV10 supercell at one k-point, searched from several starting structures in PBEsol, corrected for its size, and set against HSE06's band edges", "program": "VASP 6.6.1, with our DFT code for the band edges and the permittivity, and pydefect 0.10.1 for the correction", "known_error": "This sort of defect wasn't checked systematically, but donors' levels deeper than 0.1 eV were 0.4 eV from measured ones on average, and anion vacancies' 0.6 eV; formation energies were 0.5 eV off for Schottky and Frenkel pairs, nearly all in halides, and a like calculation of neutral oxygen vacancies was 0.8 eV off."}, "notes": ["Charges from +4 to −2 were calculated, in a supercell of 48 atoms whose images lie 10.5 Å apart. There, at one mean-value k-point, away from Γ, VASP relaxed 24 defect structures with PBEsol, and then, with r²SCAN+rVV10, the best at each charge that the defect held. A relaxation stops, often at its first step in the second functional, once it is predicted to gain under 4 meV more in the first or 8 meV in the second, and that gain is counted. One that runs out of steps may have up to 50 meV left. The size correction (after Kumagai and Oba) uses a static permittivity of 8.8.", "The remaining notes are on the crystal's structure and ground state.", "The gap in r²SCAN+rVV10 is typically 20 to 30% too narrow, by our tests."], "caution": "Some of these results are doubtful; see the notes after them.", "structure": {"cell": {"a": 6.057}, "sites": [["Mg", "1a", 0, 0, 0], ["Cd", "3c", 0, 0.5, 0.5], ["Se", "4e", 0.2446, 0.2446, 0.2446]], "relaxed_in": "r²SCAN+rVV10", "starting_structure": "a calculated one from the Open Quantum Materials Database"}, "values": {"host_band_gap_eV": 2.04, "stable_charges": [2, 1, 0], "transition_levels": [{"charges": "+2/+1", "above_valence_band_eV": 0.04, "below_conduction_band_eV": 2.0}, {"charges": "+1/0", "above_valence_band_eV": 0.42, "below_conduction_band_eV": 1.62}], "formation_energy_with_fermi_level_at_valence_band_top_eV": {"+4": 2.05, "+3": 1.5, "+2": 1.15, "+1": 1.19, "0": 1.61, "-1": 4.24, "-2": 6.55}, "formation_energy_with_fermi_level_in_mid_gap_eV": 1.61, "growth_for_these_energies": {"favours_the_defect": "most", "chemical_potentials_from_elements_at_0_K_eV": {"Se": -0.07}, "in_equilibrium_with": ["the phases into which the crystal would decompose, in its place", "solid CdSe from the Materials Project", "solid MgSe₂ from the Materials Project"]}, "opposite_growth": {"chemical_potentials_from_elements_at_0_K_eV": {"Se": -1.45}, "in_equilibrium_with": ["the phases into which the crystal would decompose, in its place", "elemental Cd", "solid MgSe from the Materials Project"], "adds_to_formation_energy_eV": 1.39}, "unpaired_electrons": {"+2": 0, "+1": 1, "0": 0}, "capture_of_a_carrier": {"charge_before": 1, "captures": "electron", "zero_phonon_line_eV": 1.62, "relaxation_energy_eV": 0.28, "mean_phonon_energy_meV": 24, "huang_rhys_factor": 11.6, "classical_barrier_to_nonradiative_capture_eV": 1.61, "emission_peak_if_radiative_eV": 1.34, "emission_width_at_300_K_eV": 0.29}}, "ground_state": {"method": "r²SCAN+rVV10", "program": "our DFT code", "energy_above_hull_meV_per_atom": 8, "magnetic_order": "none"}, "notes_on_the_results": {"notes": ["Aligned by the mean electrostatic potential, HSE06's valence-band top lies 0.28 eV below r²SCAN+rVV10's, and its conduction-band bottom 0.21 eV above r²SCAN+rVV10's, whose gap is 1.54 eV with the supercell's settings. Unless it is said below, a deep level stays put while those edges move, so its depth changes by that edge's shift.", "At a charge of 0, it has 1 Se at 2.41 Å, 2 Cd at 2.60 to 2.89 Å and 1 Mg at 2.66 Å, and one Se atom has moved 1.3 Å away from it. At a charge of +1, with one unpaired electron and 65% of the atoms' spin on two Se, it has 1 Se at 2.34 Å, 1 Cd at 2.69 Å and 1 Mg at 2.75 Å, and one Se atom has moved 1.3 Å away from it. At a charge of +2, it has 3 Se at 2.52 to 2.58 Å, 1 Mg at 2.83 Å and 2 Cd at 2.91 Å.", "These energies put the crystal 8 meV per atom above its competing phases of other formulas, which is within the functional's error, so it is taken as level with them, which narrows the chemical potentials' range or fixes them. From its element at 0 K, whatever else that would form, it costs 0.07 eV less.", "At a charge of +1 the defect can capture an electron from the conduction-band bottom, which frees 1.62 eV. The atoms then move, by 3.1 amu^½ Å in mass-weighted distance, and give 0.28 eV to phonons, so the emission peaks at 1.34 eV. Of that relaxation, 0.10 eV is the correction for the cell's size, mostly for the ions' polarisation beyond it. The motion and its forces are only those within the cell. By the forces that set off that motion, the phonons' mean energy is 24 meV, and so the Huang–Rhys factor is 12. That makes the band 0.19 eV wide at half its height in the cold, and 0.29 eV at 300 K. The two states' parabolas cross 1.6 eV up, which is the classical barrier to capture without light. Any error in HSE06's gap passes into these energies. Stiff modes rule the phonons' mean energy, so the Huang–Rhys factor is a lower bound. In our tests in GaN, this method's emission peaks were 0.15 to 0.9 eV too low.", "That near the valence-band top, and at so high a charge, (+2/+1) may not lie in the gap at all, given the error of the correction for the cell's size.", "At a charge of +4 and +3, where it isn't stable, the last carriers may be the band's own, which only so small a cell holds near the defect. The size correction reaches 3.0 eV, so the energy at a charge of +4 and +3 is less sure. The level (+2/+1) lies inside r²SCAN's own valence band, and would leave the gap if it moved with that edge to HSE06's. Each charge's spin was chosen in PBEsol, at a k-point that splits degenerate levels, so a higher one may be the true one. Only its likeliest places were calculated, so a lower one may have been missed. Only the nearest neighbours are listed, so longer bonds may be left out."]}, "run_times": {"this_property": ["Our DFT code, r²SCAN single point, 2 runs (8 atoms): 5 s (54 k-points) and 8 s (256 k-points) on 4 vCPUs.", "Our DFT code, r²SCAN single point with band energies, 3 runs (8 atoms): from 3 s (54 k-points, bands at 2 k-points) to 10 s (5×5×5 k-mesh, bands at 4 k-points) on 4 vCPUs, summing to 23 s.", "Our DFT code, HSE06 single point (8 atoms, 54 k-points): 14 s on 16 vCPUs (AMD EPYC).", "Our DFT code, r²SCAN DFPT Γ-point phonons, permittivity and Born charges with their ground state (8 atoms, 5×5×5 k-mesh, further k-points of its own for the field's response): 40 s on 16 vCPUs (AMD EPYC).", "pydefect, finite-size charge corrections, 26 runs: 2 to 3 s each on 4 vCPUs (AMD EPYC), summing to 65 s.", "Its runs, timed or not, include those on the perfect crystal, and any on an element, but not those behind its hull of competing phases."]}}